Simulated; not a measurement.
{"formula": "Ba3Sr3Sb4As2", "space_group": "P-62m", "property": "spin–orbit splittings at the band edges", "method": {"name": "r²SCAN with spin–orbit coupling", "program": "dft", "known_error": "In our tests on 11 semiconductors with no atom heavier than tellurium, r²SCAN's split-off energies were typically 5% under the measured ones (in Carrier and Wei, arXiv:cond-mat/0403409), while its gaps are usually too narrow, and its spin splittings have had only one test against measurement (Sakano et al., arXiv:1205.3005)."}, "notes": ["The bands, and so the gap, were made self-consistent with spin–orbit coupling, with no atom moved.", "The remaining notes are on the crystal's structure and ground state.", "With spin–orbit coupling a gap in r²SCAN+rVV10 is usually too narrow, so it needn't be nearer the real one than the gap without."], "caution": "The crystal's structure or ground state is in some doubt; see the notes after the results.", "values": {"r²SCAN_gap_without_the_coupling_eV": 0.25, "r²SCAN_gap_with_the_coupling_eV": 0.11, "valence_top_at": "Γ", "conduction_bottom_at": "A", "valence_spin_splitting_meV": 0, "valence_spin_splitting_coefficient_α_eV_Å": "under 0.05", "conduction_spin_splitting_meV": 0, "conduction_spin_splitting_coefficient_α_eV_Å": "under 0.05"}, "structure": {"cell": {"a": 8.854, "c": 6.619}, "sites": [["Ba", "3f", 0.298, 0, 0], ["Sr", "3g", 0.6628, 0, 0.5], ["Sb", "4h", "1/3", "2/3", 0.2247], ["As", "2e", 0, 0, 0.3119]], "relaxed_in": "r²SCAN+rVV10", "starting_structure": "a calculated one from the Open Quantum Materials Database"}, "ground_state": {"method": "r²SCAN+rVV10", "program": "dft", "energy_above_hull_meV_per_atom": 30, "magnetic_order": "none"}, "notes_on_the_results": {"notes": ["Without the coupling, neither edge is a threefold level that lies clear of the other bands, so no split-off energy is given.", "Spins at the valence edge: the band's two branches lie within 1 meV of each other. Near Γ they have no splitting that is linear in k, or one with a coefficient under 0.05 eV Å. The fit gives about 0.009, which is too small to be resolved here.", "Spins at the conduction edge: the band's two branches lie within 1 meV of each other. Near A they have no splitting that is linear in k, or one with a coefficient under 0.05 eV Å.", "The remaining notes are on the crystal's structure and ground state.", "In r²SCAN+rVV10, a gap as narrow as this crystal's is often half the real one, or less."]}, "run_times": {"this_property": ["r²SCAN single point, 2 runs (12 atoms): 16 s (36 k-points) and 25 s (150 k-points) on 4 vCPUs (AMD EPYC).", "r²SCAN single point with band energies (12 atoms, 80 k-points, bands at 35 k-points): 12 s on 16 vCPUs (AMD EPYC).", "r²SCAN single point with band energies (12 atoms, 80 k-points, bands at 6 k-points): 15 s on 4 vCPUs (AMD EPYC).", "r²SCAN+SOC single point with band energies (12 atoms, 36 k-points, with a search for the band edges over many further k-points): 64 s on 16 vCPUs (AMD EPYC).", "Together these used 24 vCPU-minutes."]}}